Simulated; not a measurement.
{"formula": "CrO3", "space_group": "Pnma", "property": "Bader charges", "method": {"name": "r²SCAN+rVV10, with Bader's analysis of the density", "program": "our DFT code", "known_error": "In our tests on over 100 crystals, our DFT code's and VASP's mean charges of an element differed by 0.01 e in the median, and by about 0.3 e at most, in perchlorates, where our DFT code's match a calculation with all the electrons."}, "notes": ["Sites are numbered by element in the order of the structure's list, and are given only where an element's atoms differ by 0.05 e or more.", "A Bader charge is not an oxidation state: in a salt it's usually smaller, and in an alloy it also counts how the atoms share the space.", "Our own script averages the atoms' charges, and gives any maximum of the density on a bond between two like atoms of a non-metal or metalloid to those atoms.", "The remaining notes are on the crystal's structure and ground state.", "The gap in r²SCAN+rVV10 is typically 20 to 30% too narrow, by our tests."], "values": {"mean_charges_e": {"Cr": 2.21, "O": -0.74}, "charges_of_unlike_sites_e": {"O1": -0.94, "O2": -0.63}, "mean_basin_volumes_Å3": {"Cr": 7.2, "O": 15.7}}, "structure": {"cell": {"a": 5.573, "b": 7.77, "c": 5.006}, "sites": [["Cr", "4c", 0.2366, 0.25, 0.0595], ["O", "4c", 0.0305, 0.25, 0.3165], ["O", "8d", 0.1988, 0.088, 0.8786]], "relaxed_in": "r²SCAN+rVV10", "starting_structure": "a calculated one from the Materials Project"}, "ground_state": {"method": "r²SCAN+rVV10", "program": "our DFT code", "energy_above_hull_meV_per_atom": 64, "magnetic_order": "none"}, "notes_on_the_results": {"notes": ["The remaining notes are on the crystal's structure and ground state.", "The crystal's relaxation began in space group Pna2_1 with 16 atoms in the primitive cell, and ended within 0.03 Å of the higher symmetry of space group Pnma.", "Another structure of this formula, one from the Materials Project in space group Ama2, lies 21 meV per atom below the crystal."]}, "run_times": {"this_property": ["Our DFT code, r²SCAN+rVV10 single point with Bader charges (16 atoms, 180 k-points): 56 s on 4 vCPUs (Intel Xeon)."]}}